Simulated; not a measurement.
{"material": "amorphous SiO₂/largely crystalline HfO₂ with an oxide layer of 50% Be and 50% Mg, at 10.9×10¹⁴ cations/cm²", "family": "thinner and thicker dipole layers between amorphous silica and largely crystalline hafnia", "design": {"dopant": "Be", "codopant": "Mg", "share": 50, "cations": 12}, "added_cations_1e14_per_cm2": {"Be": 5.44, "Mg": 5.44}, "method": "Learned potentials made this structure. NEP89 quenched the two films, and PET-MAD relaxed them, and then, with every mass set to 25 u, melted the middle of the stack at 5000 K, held it at 3200 K for 4.5 ps, cooled it to 1400 K in 9 ps and then to 100 K, and relaxed it. r²SCAN at 500 eV (PAW, Γ point, dipole correction) then relaxed it for up to 12 steps, towards 0.12 eV/Å. Atoms tagged 0 stayed where the potentials put them, and those tagged 2 moved as one body. The undoped stacks' and crystalline oxides' values were calculated beforehand in the DFT code, with the same PAW files. A threshold shift is the vacuum step of a blank, which is the same stack with a layer of HfO₂, less this stack's. The blank's layer has as many cations as this one. What HSE06 adds to the blank is taken from a blank with eight. No cell was tested for whether bonds still join the silica to the hafnia.", "check_against_measurements": "At this dose the method failed its check. With La, Al and Y, mean shifts from the blank were 0.37 V off, where predicting no shift gives 0.29, though the three came out in the measured order. From the stack with no layer, which wasn't the check's zero, they were 0.20 V off. The measured values were interpolated or scaled from other doses, and the other elements and quantities are unchecked at this one. No measured shift was compared for Be. Measured with Mg alone, in other stacks: −0.2 V (Ritzenthaler et al., ICICDT 2015) and −0.5 V (Sato et al., VLSI Symposium 2008), both at unknown doses.", "limits": "There is no silicon channel, gate metal or fixed charge, and the layer was put at the interface by hand. The potentials have no explicit long-range electrostatics. PET-MAD's energies favour large dipoles more than r²SCAN's do, so it probably exaggerates differences between layers. The slab's free faces can set its gap. The melt's height is fixed by an assumed volume for each oxide, which the added thickness mostly repeats.", "note": "This is one small glass. Its step scatters from glass to glass by 0.6 to 1.2 V, depending on the layer, so only the mean of many is a prediction. A state's shares are as the DFT code divides it among the atoms, and another division would give other shares.", "zero_of_the_shifts": "The blank only adds HfO₂ to HfO₂, which should shift nothing, yet its vacuum step lies 0.41 ± 0.05 V from that of the stack with no layer, for an unknown cause. So the zero of these shifts is unsure by about that much, and those from the blank were mostly more negative than the measured ones. This layer's mean shift is negative from the blank and positive from the stack with no layer, so the calculation doesn't show which way it moves a threshold.", "threshold_shift_of_all_cells_V": {"mean": -0.399, "standard_error": 0.084, "cells": 128, "mean_from_the_stack_with_no_layer": 0.011}, "r2SCAN": {"vacuum_step_hafnia_less_silica_eV": -0.27, "slab_gap_eV": 3.538, "highest_filled_state_shares": {"O": 0.94, "Si": 0.03, "Hf": 0.0, "Be": 0.01, "Mg": 0.01}, "lowest_empty_state_shares": {"O": 0.62, "Si": 0.18, "Hf": 0.01, "Be": 0.01, "Mg": 0.18}, "threshold_shift_V": -1.523, "largest_force_left_eV_per_angstrom": 0.114, "dopants": {"Be": {"effective_coordination_number": 3.59, "oxygen_bond_angstrom": 1.622, "share_of_its_oxygens_on_Si": 0.5, "share_of_its_oxygens_on_Hf": 0.61}, "Mg": {"effective_coordination_number": 4.06, "oxygen_bond_angstrom": 2.008, "share_of_its_oxygens_on_Si": 0.74, "share_of_its_oxygens_on_Hf": 0.48}}, "Si_O_Si_bridges": 38, "oxygens_on_one_Si": 20, "O_O_bonds": 0}, "structure_from_the_learned_potentials": {"cell_angstrom": [10.5, 10.5, 29.0], "elements": "O O O O O O Si Si Si O O O Si O Si Si Si Si O O O O O Si O O O Si O O Si O O O Si O O O Si O O Si O O O O O Si Si O Si O O O O O Si O O Si O Si O Si Si Si O O Si O O O O Hf Hf O Hf Hf O O Hf O O O Hf O O O O O O O Hf O Hf O O O O O Hf Hf O O O Hf Hf Hf O Hf O Hf O O O Hf O Hf O O O O O Hf O O O O O Hf O O Hf O Hf O O O Hf O O Hf Hf O Be O Mg O Mg O Mg O Be O O O O O Be Mg Be O O Mg O Be Be Mg", "tags": "110011000000110100011000011101011011011011000001000010111000010101010111122221121222212121222121212221222112111121121212212111122212111111112212111111111111111111111111", "positions_angstrom": [[1.371, 1.253, 11.427], [3.274, 5.434, 11.126], [2.245, 6.961, 6.266], [9.739, 0.756, 5.479], [7.729, 8.126, 11.212], [6.876, 10.314, 10.684], [4.377, 3.445, 7.047], [8.325, 4.834, 6.828], [2.793, 5.748, 7.194], [3.972, 4.904, 6.415], [1.731, 2.239, 9.117], [9.006, 8.667, 5.807], [6.796, 9.21, 11.984], [5.257, 9.111, 12.432], [6.05, 4.673, 9.055], [7.287, 4.84, 13.838], [5.438, 9.182, 6.883], [8.047, 7.608, 6.604], [8.058, 1.578, 7.25], [3.418, 4.772, 17.891], [3.811, 7.892, 10.629], [2.16, 9.079, 8.016], [0.265, 2.458, 7.056], [9.608, 6.411, 8.838], [4.755, 3.789, 8.607], [8.283, 4.604, 12.341], [3.916, 5.539, 15.199], [9.356, 9.259, 13.401], [3.973, 8.956, 6.208], [4.308, 3.107, 15.577], [6.451, 1.424, 7.128], [3.981, 1.145, 14.048], [1.407, 5.74, 13.177], [10.213, 9.863, 7.686], [8.652, 4.2, 10.777], [7.227, 3.984, 10.016], [1.187, 9.284, 5.609], [5.506, 5.978, 9.818], [3.74, 8.502, 12.119], [9.506, 5.06, 7.94], [9.739, 2.987, 10.464], [2.341, 4.732, 12.278], [5.422, 9.258, 8.527], [1.712, 4.614, 7.666], [3.032, 2.526, 6.933], [6.487, 8.022, 6.477], [5.645, 2.652, 6.416], [3.937, 6.412, 10.023], [9.346, 2.083, 6.39], [3.34, 6.514, 8.507], [2.411, 8.58, 6.481], [6.914, 4.845, 7.674], [7.702, 9.499, 13.347], [8.411, 7.38, 8.213], [0.388, 9.508, 10.095], [9.279, 5.768, 10.343], [0.902, 2.539, 10.563], [0.404, 7.352, 8.61], [8.251, 6.157, 5.89], [1.647, 2.975, 7.688], [6.047, 0.08, 6.324], [3.737, 7.107, 14.824], [5.942, 1.275, 8.661], [5.183, 1.727, 15.137], [10.173, 9.781, 6.065], [5.528, 0.035, 9.618], [8.738, 3.546, 5.906], [4.308, 0.388, 10.526], [0.667, 8.96, 8.63], [1.381, 3.863, 11.318], [9.928, 10.109, 12.165], [2.492, 9.536, 12.257], [2.249, 0.643, 16.305], [2.028, 4.441, 21.988], [9.025, 4.435, 21.994], [0.276, 0.299, 21.697], [0.282, 7.024, 23.09], [7.367, 7.821, 19.02], [2.159, 7.017, 19.115], [7.279, 5.55, 21.71], [0.64, 6.954, 14.506], [7.279, 0.301, 21.704], [5.531, 5.881, 23.521], [0.261, 3.021, 21.506], [3.778, 1.771, 23.09], [9.918, 3.436, 17.105], [2.026, 0.631, 23.507], [9.015, 3.975, 19.76], [5.525, 3.069, 23.474], [9.205, 6.751, 19.003], [2.037, 8.324, 23.453], [3.795, 8.273, 21.501], [0.273, 1.773, 23.089], [9.759, 7.66, 13.182], [3.786, 7.026, 23.089], [2.014, 4.371, 19.945], [9.032, 8.322, 23.467], [3.723, 9.613, 17.969], [2.032, 5.884, 23.513], [2.02, 3.071, 23.456], [5.532, 9.686, 21.985], [0.296, 8.013, 19.405], [9.028, 0.626, 23.514], [3.781, 0.301, 21.695], [5.536, 8.323, 23.464], [0.329, 3.262, 19.126], [5.724, 0.226, 18.22], [5.531, 4.435, 21.997], [0.692, 5.073, 18.087], [7.099, 3.122, 19.326], [5.568, 4.314, 19.931], [8.888, 5.325, 17.384], [5.523, 0.626, 23.512], [7.25, 9.371, 17.73], [0.304, 9.283, 17.833], [7.276, 1.772, 23.096], [7.395, 3.968, 17.608], [9.027, 9.685, 21.987], [6.7, 1.96, 14.856], [9.034, 5.879, 23.518], [3.786, 3.022, 21.508], [10.488, 1.247, 18.784], [3.783, 5.548, 21.705], [1.813, 0.271, 18.249], [5.476, 9.619, 19.877], [10.118, 9.506, 14.784], [7.561, 1.23, 18.716], [9.019, 3.069, 23.472], [7.274, 3.019, 21.511], [2.03, 9.69, 21.981], [9.128, 0.877, 16.245], [0.278, 5.547, 21.704], [3.864, 8.165, 19.417], [10.341, 5.856, 15.883], [9.056, 0.034, 18.01], [9.031, 9.251, 19.787], [1.904, 3.868, 15.955], [5.203, 2.052, 18.822], [3.809, 3.428, 19.334], [5.498, 7.14, 19.116], [0.276, 8.272, 21.504], [7.284, 7.026, 23.096], [2.244, 2.189, 14.937], [7.285, 8.27, 21.506], [10.184, 0.552, 15.172], [5.094, 0.559, 16.307], [8.428, 6.639, 12.19], [2.306, 7.762, 15.327], [8.205, 2.655, 15.955], [0.511, 1.602, 14.417], [3.67, 9.71, 15.949], [7.272, 6.492, 13.828], [2.11, 5.476, 18.665], [7.524, 6.816, 17.133], [1.964, 9.491, 19.888], [5.811, 4.321, 13.579], [8.176, 4.405, 15.09], [2.33, 2.078, 18.889], [0.61, 4.427, 16.592], [6.697, 7.418, 15.485], [4.438, 4.237, 14.241], [4.849, 8.085, 15.478], [3.117, 3.725, 13.3], [3.348, 0.865, 12.082], [3.689, 7.287, 13.202], [0.95, 10.196, 11.52], [3.384, 4.438, 16.344], [8.92, 9.652, 10.499]]}, "structure_after_r2SCAN": {"cell_angstrom": [10.5, 10.5, 29.0], "elements": "O O O O O O Si Si Si O O O Si O Si Si Si Si O O O O O Si O O O Si O O Si O O O Si O O O Si O O Si O O O O O Si Si O Si O O O O O Si O O Si O Si O Si Si Si O O Si O O O O Hf Hf O Hf Hf O O Hf O O O Hf O O O O O O O Hf O Hf O O O O O Hf Hf O O O Hf Hf Hf O Hf O Hf O O O Hf O Hf O O O O O Hf O O O O O Hf O O Hf O Hf O O O Hf O O Hf Hf O Be O Mg O Mg O Mg O Be O O O O O Be Mg Be O O Mg O Be Be Mg", "tags": "110011000000110100011000011101011011011011000001000010111000010101010111122221121222212121222121212221222112111121121212212111122212111111112212111111111111111111111111", "positions_angstrom": [[1.317, 1.284, 11.379], [3.243, 5.452, 11.039], [2.245, 6.961, 6.266], [9.739, 0.756, 5.479], [7.671, 8.171, 11.108], [6.838, 10.376, 10.669], [4.377, 3.445, 7.047], [8.325, 4.834, 6.828], [2.793, 5.748, 7.194], [3.972, 4.904, 6.415], [1.731, 2.239, 9.117], [9.006, 8.667, 5.807], [6.761, 9.238, 11.933], [5.222, 9.162, 12.368], [6.05, 4.673, 9.055], [7.216, 4.854, 13.69], [5.438, 9.182, 6.883], [8.047, 7.608, 6.604], [8.058, 1.578, 7.25], [3.34, 4.775, 17.609], [3.826, 7.939, 10.542], [2.16, 9.079, 8.016], [0.265, 2.458, 7.056], [9.608, 6.411, 8.838], [4.755, 3.789, 8.607], [8.264, 4.583, 12.267], [3.88, 5.527, 14.984], [9.334, 9.221, 13.258], [3.973, 8.956, 6.208], [4.279, 3.099, 15.361], [6.451, 1.424, 7.128], [3.939, 1.191, 13.787], [1.394, 5.838, 13.054], [10.213, 9.863, 7.686], [8.632, 4.171, 10.73], [7.207, 3.948, 9.984], [1.187, 9.284, 5.609], [5.524, 5.99, 9.808], [3.712, 8.555, 12.024], [9.506, 5.06, 7.94], [9.692, 2.95, 10.375], [2.272, 4.788, 12.172], [5.422, 9.258, 8.527], [1.712, 4.614, 7.666], [3.032, 2.526, 6.933], [6.487, 8.022, 6.477], [5.645, 2.652, 6.416], [3.958, 6.44, 10.0], [9.346, 2.083, 6.39], [3.34, 6.514, 8.507], [2.411, 8.58, 6.481], [6.914, 4.845, 7.674], [7.681, 9.454, 13.304], [8.411, 7.38, 8.213], [0.368, 9.519, 10.078], [9.252, 5.753, 10.314], [0.853, 2.567, 10.523], [0.404, 7.352, 8.61], [8.251, 6.157, 5.89], [1.647, 2.975, 7.688], [6.047, 0.08, 6.324], [3.727, 7.099, 14.666], [5.942, 1.275, 8.661], [5.14, 1.729, 14.875], [10.173, 9.781, 6.065], [5.506, 0.039, 9.597], [8.738, 3.546, 5.906], [4.235, 0.369, 10.425], [0.667, 8.96, 8.63], [1.273, 3.941, 11.221], [9.848, 10.179, 12.084], [2.439, 9.559, 12.167], [2.164, 0.607, 16.003], [1.959, 4.423, 21.648], [8.956, 4.417, 21.654], [0.207, 0.281, 21.357], [0.212, 7.006, 22.75], [7.29, 7.814, 18.747], [2.083, 6.99, 18.807], [7.21, 5.532, 21.37], [0.599, 7.081, 14.362], [7.21, 0.283, 21.364], [5.461, 5.863, 23.181], [0.191, 3.003, 21.166], [3.708, 1.753, 22.749], [9.874, 3.405, 16.782], [1.957, 0.613, 23.167], [8.944, 3.955, 19.412], [5.456, 3.051, 23.134], [9.127, 6.732, 18.767], [1.967, 8.306, 23.113], [3.726, 8.255, 21.161], [0.203, 1.755, 22.749], [9.722, 7.652, 12.941], [3.717, 7.008, 22.749], [1.942, 4.342, 19.62], [8.962, 8.304, 23.127], [3.652, 9.602, 17.674], [1.963, 5.866, 23.173], [1.95, 3.053, 23.116], [5.462, 9.668, 21.645], [0.227, 7.968, 19.086], [8.958, 0.608, 23.174], [3.711, 0.283, 21.355], [5.467, 8.305, 23.124], [0.267, 3.216, 18.803], [5.663, 0.192, 17.898], [5.462, 4.417, 21.657], [0.6, 5.066, 17.796], [7.014, 3.07, 19.009], [5.494, 4.283, 19.596], [8.817, 5.277, 17.143], [5.453, 0.608, 23.172], [7.184, 9.329, 17.377], [0.235, 9.24, 17.513], [7.206, 1.754, 22.756], [7.315, 3.942, 17.328], [8.958, 9.667, 21.647], [6.662, 1.949, 14.597], [8.965, 5.861, 23.178], [3.716, 3.004, 21.168], [10.404, 1.209, 18.467], [3.714, 5.53, 21.364], [1.732, 0.239, 17.948], [5.436, 9.571, 19.542], [10.235, 9.387, 14.586], [7.487, 1.207, 18.323], [8.949, 3.051, 23.132], [7.204, 3.001, 21.171], [1.96, 9.672, 21.641], [9.118, 0.797, 15.896], [0.208, 5.529, 21.364], [3.795, 8.129, 19.089], [10.29, 5.894, 15.625], [8.987, -0.014, 17.681], [8.95, 9.244, 19.456], [1.844, 3.877, 15.685], [5.124, 2.001, 18.531], [3.74, 3.4, 19.01], [5.424, 7.108, 18.804], [0.206, 8.254, 21.164], [7.214, 7.008, 22.756], [2.195, 2.2, 14.689], [7.216, 8.252, 21.166], [10.263, 0.493, 14.925], [5.022, 0.532, 16.002], [8.345, 6.638, 12.047], [2.319, 7.788, 15.19], [8.203, 2.611, 15.669], [0.496, 1.569, 14.125], [3.59, 9.679, 15.675], [7.192, 6.505, 13.654], [2.025, 5.448, 18.373], [7.495, 6.794, 16.889], [1.891, 9.465, 19.562], [5.756, 4.325, 13.357], [8.106, 4.424, 14.936], [2.241, 2.069, 18.532], [0.54, 4.441, 16.301], [6.699, 7.501, 15.289], [4.396, 4.229, 14.042], [4.844, 8.079, 15.292], [3.06, 3.73, 13.12], [3.272, 0.917, 11.926], [3.67, 7.308, 13.053], [0.895, 10.234, 11.478], [3.315, 4.44, 16.085], [8.869, 9.714, 10.415]]}, "run_times": ["melt and quench of 2 cells with the learned potential PET-MAD, 64 runs (168 atoms): 2,767 to 6,503 s each on 4 vCPUs (AMD EPYC, Intel Xeon).", "r²SCAN relaxation, 128 runs (168 atoms): 121 to 727 s each on 16 vCPUs (AMD EPYC, Intel Xeon).", "HSE06 single point, 4 runs (168 atoms): 395 to 955 s each on 16 vCPUs (AMD EPYC, Intel Xeon)."]}